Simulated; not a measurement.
{"formula": "Mg2AgIn3", "space_group": "Pmm2", "property": "Bader charges", "method": {"name": "r²SCAN, with Bader's analysis of the density", "program": "our DFT code", "known_error": "In our tests on over 100 crystals, our DFT code's and VASP's mean charges of an element differed by 0.01 e in the median, and by about 0.3 e at most, in perchlorates, where our DFT code's match a calculation with all the electrons."}, "notes": ["Sites are numbered by element in the order of the structure's list, and are given only where an element's atoms differ by 0.05 e or more.", "A Bader charge is not an oxidation state: in a salt it's usually smaller, and in an alloy it also counts how the atoms share the space.", "Our own script averages the atoms' charges, and gives any maximum of the density on a bond between two like atoms of a non-metal or metalloid to those atoms.", "Electrons between the atoms, as in an electride, count as an atom's unless the density has a maximum there."], "structure": {"cell": {"a": 3.112, "b": 4.54, "c": 9.68}, "sites": [["Mg", "1a", 0, 0, 0], ["Mg", "1b", 0, 0.5, 0.4438], ["Ag", "1c", 0.5, 0, 0.323], ["In", "1c", 0.5, 0, 0.6176], ["In", "1d", 0.5, 0.5, 0.1515], ["In", "1d", 0.5, 0.5, 0.8241]], "relaxed_in": "r²SCAN", "starting_structure": "a calculated one from the Alexandria database"}, "values": {"mean_charges_e": {"Mg": 1.46, "Ag": -1.03, "In": -0.63}, "charges_of_unlike_sites_e": {"Mg1": 1.43, "Mg2": 1.49, "In1": -0.47, "In2": -0.86, "In3": -0.56}, "mean_basin_volumes_Å3": {"Mg": 8.2, "Ag": 27.3, "In": 31.0}}, "ground_state": {"method": "r²SCAN", "program": "our DFT code", "energy_above_hull_meV_per_atom": 66, "magnetic_order": "none"}, "run_times": {"this_property": ["Our DFT code, r²SCAN single point with Bader charges (6 atoms, 672 k-points): 41 s on 4 vCPUs (Intel Xeon)."]}}